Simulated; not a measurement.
{"film": "amorphous Sn–Zn oxide (Sn:Zn = 1:1)", "defect": "an oxygen vacancy", "series": "Oxygen vacancies in amorphous Sn–Zn oxide (Sn:Zn = 1:1), from site to site", "method": "Plane-wave PAW DFT in our DFT code, at the one k-point (¼, ¼, ¼) and at the film's own fixed lattice. r²SCAN found the structures, with the middle of a smooth cutoff at 330 eV in the searches and then at 540 eV. HSE06, DD-PBE0 and HISS are single points at those structures, at 510 eV. DD-PBE0 has 1/ε∞ = 0.263 of exact exchange, by the film's calculated ε∞, and HISS is a double range-separated hybrid. An even number of electrons was relaxed without spin, and then tested for a lower magnetic state in r²SCAN, but in the hybrids only at saddles with a narrow gap. \"HSE06, relaxed\" is no single point, but has each structure converged again in HSE06. At each charge DFT relaxed starting structures about the site, and for a full shell that stayed there a learned potential proposed more. The lowest form at the site was taken, which needn't be the lowest in the cell. Where hops were searched, it then settled, step by step, into any lower minimum that it reaches with its electrons kept, either over less than 0.2 eV or, if that minimum is no hop away, by a way no higher than its lowest hop. Values are for the settled form unless they say otherwise. A vacancy lies at that O site of the perfect film which is left over when all O are matched to those by the least movement, so it can move while trapped electrons stay on some of the same metals. An ionised one often settles at another site, and its main level then includes that move. Annealing, which wasn't done, would let an ionised one find lower sites and the glass close up further about it, and so raise its levels. Where no other start held two electrons, some moved metals or an O by 1 to 3 Å to make room for them, and how fast such a form arises is unknown. A formation energy has the Fermi level at the conduction edge, counts O from ½O₂ and H from ½H₂ at rest, and has Kumagai and Oba's correction for a charge's images. A level (q/q′) is the Fermi level at which those charges tie. Levels are counted from the same method's conduction edge in the perfect cell, with its atoms at rest, so a negative one is in the gap and a positive one in the band. That edge is at Γ, from a 2×2×2 mesh. Electrons that spread over more than a quarter of the atoms are the band's, and give no value. Atoms' shares and charges, lengths and harmonic wavenumbers are r²SCAN's. A free energy adds the ideal gas and three modes for each atom that comes or goes, and no other change in the film's vibrations or edges. To see whether the glass itself had relaxed, each full shell's form was undone, with any missing O put back in the best of up to 25 holes. A form one hop away wasn't, and may include such a gain. It's the end of one of the lowest few hops, and others may end lower. A metal counts as bonded to O and to H within 2.6 and 2.35 Å for Sn and 2.5 and 2.25 Å for Zn. A bond to O is broken or made if it passes that by 0.15 Å on both sides. Coordinates are in Å from the O, the vacant site, the H or the middle of two H.", "film's_making": "The film is modelled by 6 cubic and periodic cells of 155 atoms, with no surface and no hydrogen of their own. They're fully oxidised (Sn at +4, Zn at +2), so no cation dopes them, and they have no carriers. A learned potential cooled each from a melt, at 30 K/ps from 1,900 to 700 K, at no pressure. Its cations began mixed at random, and cells so small can't show whether they would separate. r²SCAN relaxed the cells to zero pressure, though a cube keeps a shear stress, mostly of 1 to 2 GPa, and aged them: it put a vacancy (neutral, and +2) or a proton at each O, or a hydride beside each metal atom, relaxed, undid that and relaxed again, and kept forms that were over 0.04 eV lower with no O–O or metal–metal bond. A wider search can still find lower ones. A sputtered or ALD film isn't made so, and its structure may differ.", "known_errors": "A random sample of defects was repeated, across some tens of amorphous oxides of In or Sn with various other cations. At the same structures, 34 r²SCAN levels differed in VASP by 0.03 eV, and 70 formation energies by 0.05 (root mean squares; 2 and 4% of the gap). From each method's conduction edge, 136 levels lay on average 0.53 eV higher in r²SCAN than in the RPA with G₀W₀'s edge, and 0.38 higher in HSE06 (20 and 14% of G₀W₀'s gap). DD-PBE0's and HISS's differed from the RPA's by 2 and 4% of it (root mean squares), though their gaps are 19 and 23% wider. None of those was a one-electron level, or that of a hydroxyl's own search. The following tests are of the same methods in amorphous In–Ga–Zn oxides, and not in this film. At 34 sites r²SCAN's search was repeated with twice the effort and another seed. Of their 60 forms, 49 kept their energy within 0.05 eV. Seven came out lower, by up to 0.4 eV (about 30% of r²SCAN's gap), and four higher, by up to 0.75. Forms in five compositions were relaxed again in cells eight times as large, in r²SCAN at the lower cutoff and with no new search. Some bare vacancies then gave their electrons to the band, and fell by 0.4 to 1.5 eV (30% of r²SCAN's gap or more), so the small cell can hold forms that a film wouldn't. They were all three neutral ones whose filled level lay within 0.3 eV of the conduction edge, three of 13 from there to 0.7, and seven of nine at +1 within 0.6, but none of 13 deeper forms. With electrons kept at the defect, 39 levels moved by 0.05 eV (root mean square; 4% of that gap), and 81 formation energies by 0.06, but 20 others, in which more than five atoms move over 0.5 Å, by 0.18 (15%). Where the ionised vacancy barely stays at its site, how far it settles depends on the search. ", "lab_check": "Nothing that this method gives for defects in this film has been checked against measurements. Against six measured amorphous oxides with Sn or Mg, HSE06's gaps were on average 31% too narrow, and HISS's and DD-PBE0's 12 and 15% off (root mean squares). What follows is of the same method in oxides of In, Ga and Zn alone. We found no measured thermodynamic level or formation energy of this defect in an amorphous film, so those and their trends with composition are unchecked. In crystalline ZnO, each method makes the vacancy deep, with no stable +1 charge, as is observed. Its filled level's depth there was 32% (1.0 eV) less than its absorption peak's energy in HSE06, which misses our bar of 0.8 eV, and 9 to 11% less in DD-PBE0 and HISS. With no bar set, 53 neutral vacancies' filled levels in amorphous InGaZnO₄ were compared with the mean optical depths of states in two sorts of transistor, which were put down to vacancies only by comparison with DFT. On average HSE06's were 17 and 31% too shallow, DD-PBE0's 36 and 13% too deep, and HISS's within 15%. HSE06's gap of amorphous InGaZnO₄ is 21% under measured ones, and DD-PBE0's and HISS's are 8 to 9% over.", "cell": {"atoms": "Sn31 Zn31 O93", "side_Å": 12.42, "film's_density_g/cm³": 6.2}, "site": "cell 4, site 118 (Sn2Zn), an O that was chosen at random, apart from its cell's others", "that_O_in_the_perfect_film": {"its_metals_(and_how_many_O_each_has)": "Zn at 1.87 Å (4 O), Sn at 2.03 Å (6 O), Sn at 2.07 Å (6 O)", "Bader_charge_e": -1.29, "electron's_potential_energy_over_the_mean_at_O_eV": -0.04, "atoms_within_3.5_Å_xyz": "O 0.00 0.00 0.00; Zn 1.33 -1.31 0.06; Sn -1.84 -0.53 -0.67; Sn 0.44 1.83 -0.86; O -1.51 1.45 -1.45; O 1.24 0.70 -2.46; O -2.67 0.52 0.93; Zn 0.09 -0.50 2.89; O -0.10 2.83 0.80; O 1.69 -1.27 2.04; O -2.26 -2.02 0.68; O -1.26 -1.82 -2.20; O 2.48 1.97 -0.51; O 3.08 -0.86 -0.80; O 0.81 -3.20 0.38; Zn -2.06 2.30 1.30; O 1.17 1.15 3.06"}, "cell's_gap_eV": {"r²SCAN": 1.23, "HSE06": 2.33, "DD-PBE0": 3.16, "HISS": 3.25, "HSE06, relaxed": 2.43}, "calculated_static_permittivity_in_the_correction": 13.5, "charges": [{"charge": "+2", "starting_structures": "29, of which 5 went to another place or bonding", "film's_change": {"furthest_move": "Zn by 2.14 Å", "move_over_0.5_Å": "7 Zn, 2 Sn and 6 O", "bonds_broken": "2 Sn–O and 9 Zn–O", "bonds_made": "4 Sn–O and 8 Zn–O"}, "atoms_within_3.5_Å_xyz": "Sn -1.94 -0.66 -0.61; O -1.33 1.24 -1.23; Sn 0.58 1.92 -0.91; O -2.28 0.40 1.10; O 1.43 -1.17 1.80; O 1.21 0.64 -2.39; O 0.08 2.80 0.81; O -1.26 -1.82 -2.10; Zn 0.10 -0.54 3.01; O -2.15 -2.10 0.80; O 2.56 1.82 -0.50; Zn -2.00 2.29 1.29; Zn 3.14 -0.61 0.94; O 3.19 -0.90 -0.98", "formation_energy_eV": {"r²SCAN": 3.77, "HSE06": 3.93, "DD-PBE0": 4.67, "HISS": 5.02, "HSE06, relaxed": 4.03}, "of_which_the_images'_correction_in_r²SCAN_eV": 0.49, "a_lower_form_one_hop_away": {"hop": "the vacancy moves", "barrier_in_r²SCAN_eV": 0.65, "formation_energy_eV": {"r²SCAN": 2.71, "HSE06": 2.77, "DD-PBE0": 3.51, "HISS": 3.74, "HSE06, relaxed": 2.86}}}, {"charge": "+1", "starting_structures": "4", "trapped_electrons": {"of_the_highest_filled_level": "Sn with 5 O has 19% (and gains 0.36 e), Sn with 5 O has 11% (and gains 0.23 e)", "closest_of_those_metals": "Sn–Sn at 3.38 Å, against 3.29 in the perfect film"}, "film's_change": {"furthest_move": "Zn by 2.13 Å", "move_over_0.5_Å": "7 Zn, 2 Sn and 6 O", "bonds_broken": "3 Sn–O and 9 Zn–O", "bonds_made": "4 Sn–O and 8 Zn–O"}, "trapped_electrons'_Kohn–Sham_level_eV": {"r²SCAN": -0.37, "HSE06": -0.75, "DD-PBE0": -1.47, "HISS": -1.17, "HSE06, relaxed": -0.9}, "formation_energy_eV": {"r²SCAN": 3.77, "HSE06": 3.77, "DD-PBE0": 4.17, "HISS": 4.54, "HSE06, relaxed": 3.82}, "of_which_the_images'_correction_in_r²SCAN_eV": 0.15}, {"charge": "0", "starting_structures": "29", "trapped_electrons": {"of_the_highest_filled_level": "Zn with 3 O has 19% (and gains 0.46 e), Sn with 5 O has 15% (and gains 0.64 e)", "closest_of_those_metals": "Zn–Sn at 2.67 Å, against 3.35 in the perfect film"}, "film's_change": {"furthest_move": "Zn by 0.45 Å", "bonds_broken": "1 Zn–O", "bonds_made": "1 Sn–O"}, "atoms_within_3.5_Å_xyz": "Zn 0.94 -1.09 0.00; Sn -1.62 -0.67 -0.61; Sn 0.49 2.01 -0.94; O -1.42 1.44 -1.36; O -2.50 0.42 0.98; O 1.56 -1.25 1.93; O 1.21 0.74 -2.42; O -0.08 2.70 0.82; Zn 0.07 -0.50 2.97; O 2.84 -0.83 -0.75; O -2.27 -2.13 0.72; O -1.21 -1.97 -2.28; O 2.51 2.02 -0.52; Zn -2.08 2.24 1.32; O 1.06 -3.16 0.11; O 1.18 1.13 3.05", "trapped_electrons'_Kohn–Sham_level_eV": {"r²SCAN": -0.86, "HSE06": -1.47, "DD-PBE0": -2.23, "HISS": -2.05, "HSE06, relaxed": -1.53}, "formation_energy_eV": {"r²SCAN": 3.47, "HSE06": 3.28, "DD-PBE0": 3.33, "HISS": 3.78, "HSE06, relaxed": 3.28}}], "level_(+2/0)_from_the_conduction_edge_eV": {"r²SCAN": -0.15, "HSE06": -0.32, "DD-PBE0": -0.67, "HISS": -0.62, "HSE06, relaxed": -0.37}, "stable_charge_at_the_conduction_edge,_before_any_hop": {"r²SCAN": "0", "HSE06": "0", "DD-PBE0": "0", "HISS": "0", "HSE06, relaxed": "0"}, "those_methods_agree_on_it": true, "levels_with_every_charge_at_the_chosen_site_eV": {"(+2/+1)": {"r²SCAN": 0.0, "HSE06": -0.16, "DD-PBE0": -0.5, "HISS": -0.48, "HSE06, relaxed": -0.2}, "(+1/0)": {"r²SCAN": -0.3, "HSE06": -0.49, "DD-PBE0": -0.84, "HISS": -0.76, "HSE06, relaxed": -0.54}}, "correlation_energy_U_there,_the_second_electron's_level_less_the_first's_eV": {"r²SCAN": -0.29, "HSE06": -0.33, "DD-PBE0": -0.35, "HISS": -0.28, "HSE06, relaxed": -0.34}, "notes": ["At charge +2, the film doesn't go back once the defect is undone, but in r²SCAN stays 0.23 eV over where it began.", "At charge +1, in r²SCAN, the highest filled level lies over the conduction edge or within 0.6 eV of it, so in a larger cell the band may take its electrons.", "In r²SCAN, HSE06, HISS and relaxed HSE06, the other charge is the stable one after that hop."], "note_on_the_runs": "A run of rough relaxations has up to four, with the time of all and the steps of the longest.", "run_times": ["rough r²SCAN relaxations of a search, in our DFT code, 29 runs (154 to 155 atoms): 61 to 2,122 s each on 4 vCPUs (AMD EPYC, Intel Xeon).", "relaxations with a learned potential, and not DFT, 2 runs (154 atoms): 6 to 8 s each on one shared H100.", "r²SCAN relaxation and single point, in our DFT code, 5 runs (154 to 155 atoms): 161 to 323 s each on 8 vCPUs (AMD EPYC, Intel Xeon).", "single points in HSE06, DD-PBE0, HISS, with the search for lower states, in our DFT code, 3 runs (154 atoms): 617 to 9,390 s each on 16 vCPUs (AMD EPYC, Intel Xeon).", "HSE06 relaxation and single point, in our DFT code, 3 runs (154 atoms): 329 to 1,480 s each on 16 vCPUs (AMD EPYC, Intel Xeon).", "the molecule O₂ in each method, in our DFT code (2 atoms): 215 s on 8 vCPUs (AMD EPYC).", "r²SCAN force constants by finite differences, in our DFT code (155 atoms): 246 s on 8 vCPUs (Intel Xeon).", "single points in HSE06, DD-PBE0, HISS, with the search for lower states, in our DFT code (155 atoms): 41 s on one H100.", "HSE06 relaxation and single point, in our DFT code (155 atoms): 20 s on one H100.", "single points in r²SCAN, HSE06, DD-PBE0, HISS, with the search for lower states, in our DFT code (155 atoms): 147 s on one H100.", "single points in HSE06, with the search for lower states, in our DFT code (155 atoms): 39 s on one H100."]}